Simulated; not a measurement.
{"formula": "Ag3BiO3", "space_group": "I4_1", "property": "orbital make-up of the electronic states", "method": {"name": "r²SCAN, with Löwdin's projections of the states", "program": "our DFT code", "known_error": "In our tests on 61 crystals, our DFT code and VASP agreed within 0.05 eV on a centre and 1 point on a share nine times in ten, but another choice of orbitals often changes a share by 10 to 60% of itself, and typically moves a centre by 0.1 eV, or by 0.3 for an early metal's d and 0.7 for a metal's p."}, "notes": ["Our DFT code projects the states on free atoms' orbitals, made orthogonal by Löwdin's method, and our own script averages over energy, so counts and shares are approximate.", "A shell's centre is the mean energy of the middle 80% of its filled states, over all its element's atoms, and its marks are the means around their 10% and 90% points. Its count includes its share of the bonds, so a formally empty shell has one too.", "What a shell has below the lowest energy that is counted, as in the 2s bands of N, O and F, is left out, so its count can be short.", "Energies are from the valence-band top, and states are counted down to −12 eV, or −17 for Bi 6s. A shell may have gaps between its marks, so its centre is a mean and needn't be a level. Weight in a distant band can pull a mark far out, and the centre too.", "The shares of the highest filled and the lowest empty state are means over any states that are degenerate with them. Those within 0.3 eV can differ, since a flatter band nearby can outweigh that state.", "These states are calculated without spin–orbit coupling, which would split Bi 6p.", "The remaining notes are on the crystal's structure and ground state.", "r²SCAN puts Cu's and Ag's filled d levels too high, so such a compound's gap is typically 0.8 to 1.5 eV too narrow, and can close."], "caution": "Some of these results are doubtful; see the notes after them.", "values": {"filled_shells": {"Ag 4d": {"electrons_per_atom": 9.8, "centre_eV": -3.2, "lower_mark_eV": -4.8, "upper_mark_eV": -1.5}, "Bi 6s": {"electrons_per_atom": 1.7, "centre_eV": -8.84, "lower_mark_eV": -10.1, "upper_mark_eV": -1.7}, "Bi 6p": {"electrons_per_atom": 1.5, "centre_eV": -3.99, "lower_mark_eV": -5.8, "upper_mark_eV": -1.2}, "O 2p": {"electrons_per_atom": 5.0, "centre_eV": -3.25, "lower_mark_eV": -5.7, "upper_mark_eV": -0.8}}, "shares_within_0.3_eV_of_the_valence_band_top_percent": {"O 2p": 46, "Ag 4d": 40, "Bi 6s": 4, "Bi 6p": 3, "the rest": 8}, "shares_within_0.3_eV_of_the_conduction_band_bottom_percent": {"O 2p": 25, "Bi 6p": 17, "Ag 4d": 15, "Bi 6s": 1, "the rest": 42}, "shares_of_the_highest_filled_state_percent": {"O 2p": 48, "Ag 4d": 39, "Bi 6s": 4, "Bi 6p": 3, "the rest": 7}, "shares_of_the_lowest_empty_state_percent": {"O 2p": 27, "Bi 6p": 18, "Ag 4d": 18, "the rest": 37}}, "structure": {"cell": {"a": 14.276, "c": 8.783}, "sites": [["Ag", "8b", 0.0001, 0.2295, 0], ["Ag", "8b", 0.0263, 0.5886, 0.1168], ["Ag", "8b", 0.054, 0.4095, 0.7849], ["Ag", "8b", 0.0595, 0.9169, 0.2253], ["Ag", "8b", 0.1449, 0.1965, 0.7666], ["Ag", "8b", 0.1492, 0.7158, 0.2464], ["Bi", "8b", 0.0986, 0.7783, 0.6299], ["Bi", "8b", 0.0994, 0.2716, 0.3777], ["O", "8b", 0.0376, 0.9075, 0.6637], ["O", "8b", 0.0354, 0.3994, 0.3377], ["O", "8b", 0.0443, 0.2822, 0.6525], ["O", "8b", 0.0429, 0.7945, 0.3617], ["O", "8b", 0.1254, 0.245, 0.1317], ["O", "8b", 0.1277, 0.7558, 0.8762]], "relaxed_in": "r²SCAN", "starting_structure": "a measured one from the Crystallography Open Database"}, "ground_state": {"method": "r²SCAN", "program": "our DFT code", "energy_above_hull_meV_per_atom": 3, "magnetic_order": "none"}, "notes_on_the_results": {"notes": ["The rest of the states lies in shells that aren't named, such as most elements' outer s, or in no orbital, as between the atoms. At the conduction-band bottom it is so large that the named shells are a poor description. Most metals' empty p shells aren't projected on, so their neighbours' counts and shares take in part of that weight."]}, "run_times": {"this_property": ["Our DFT code, r²SCAN single point with density of states (56 atoms, 4×4×4 k-mesh, 8×8×8 k-mesh for the density of states): 18 min on 16 vCPUs (AMD EPYC)."]}}